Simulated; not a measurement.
{"formula": "K2Mg(CO3)2", "space_group": "R-3m", "property": "lattice thermal conductivity", "of": {"temperature_K": 600}, "method": {"name": "the phonons' Boltzmann equation with three-phonon, four-phonon and isotope scattering, and wave-like tunnelling between branches, on forces from r²SCAN", "program": "The DFT code, phono3py 4.13 and FourPhonon 1.3, with our own scripts for the force constants", "known_error": "In our tests near 300 K, some in PBEsol, crystals that were too anharmonic for this method or had imaginary modes came out at 0.3 to 4 times the measured value."}, "notes": ["The crystal is taken as perfectly ordered, and any mixing of its elements on one kind of site, as in a solid solution, would usually lower the conductivity, and greatly if their masses differ widely.", "Wavevectors q are in the reciprocal axes of the conventional cell.", "The remaining notes are on the crystal's structure and ground state.", "The gap in r²SCAN is typically 20 to 30% too narrow, by our tests."], "caution": "Some of these results are doubtful; see the notes after them.", "structure": {"cell": {"a": 5.154, "c": 17.184}, "sites": [["K", "6c", 0, 0, 0.2103], ["Mg", "3a", 0, 0, 0], ["C", "6c", 0, 0, 0.404], ["O", "18h", 0.1443, 0.8557, 0.5947]], "relaxed_in": "r²SCAN", "starting_structure": "a calculated one from the Materials Project"}, "values": {"conductivity_W_per_m_K": null}, "ground_state": {"method": "r²SCAN", "program": "dft", "energy_above_hull_meV_per_atom": 0, "magnetic_order": "none"}, "notes_on_the_results": {"notes": ["The conductivity isn't settled, since the calculation gives its phonons a mean width of 10.5% of their frequencies, which is too wide for the method, whose limit is 8%. That width may be the method's error, since the crystal has stiff bonds, with phonons up to 1565 cm⁻¹, and where such bonds swing, as in a molecular ion, this method can overstate four-phonon scattering. Without four-phonon scattering, whose calculated rates are unsure once they are so high, the mean width would be 3.8%. The fitted force constants give no imaginary phonon.", "The solution itself came to 1.30 W/(m K), as a mean over directions. That and the figures below may be far off, and count as no values. In our tests, crystals that were too anharmonic mostly came out at 0.4 to 0.9 times their measured conductivities, but CuI at 4 times. The force constants were fitted to the forces in 92 randomly displaced supercells, with Born charges found by perturbation theory with r²SCAN.", "By direction, the solution came to 1.59 W/(m K) in the plane of a and b, and 0.71 along c.", "The heat capacity is 2.92 MJ/(m³ K). In displacements as large as classical thermal motion's, the cubic forces are 20% of the harmonic ones. The strongest bonds set that figure, which says little of a loosely held atom. Over all the modes, most of which carry little heat, the phonons' widths are on average 10.5% of their frequencies, and would be 3.8% without four-phonon scattering. Four-phonon collisions make 54% of the scattering of those that carry the heat.", "Half of the heat is carried by phonons below 87 cm⁻¹, and nine tenths below 302, in a spectrum that reaches 1565 and whose widest gap runs from 1111 to 1390. Half is carried by free paths of over 1.7 nm, in modes that hold 2.0% of the heat capacity. Half is carried by phonons that are faster than 3.0 km/s, and half by those that live longer than 0.59 ps. These medians follow whichever modes still carry the heat, so more scattering can raise them. Those figures are of the mean over directions. In the worst one, half of the heat is carried by modes that hold 0.54% of the heat capacity, and the carriers' velocities have a median component that way of 2.2 km/s, and their lifetimes a median of 0.73 ps. In the best, those are 1.3%, 2.4 km/s and 0.55 ps.", "By frequency, in steps of 50 cm⁻¹ from zero, the shares of the heat are 15, 42, 18, 6, 6, 3, 3 and 3%, with 5% above 400. By branch, counted from the lowest at each wavevector, the first 6 carry 13, 24, 23, 5, 8 and 3%, and the other 27 together 25%.", "These are the 8 modes with the largest shares of the heat on this mesh of 729 wavevectors, each with its number of equivalent wavevectors, its frequency, speed and lifetime, and their joint share: branch 3 at q = (1/9, 0, 0), ×6, 65 cm⁻¹, 7.2 km/s, 1.7 ps, 6.0%; branch 3 at q = (1/9, 0, 1/3), ×6, 68 cm⁻¹, 7.3 km/s, 1.9 ps, 5.5%; branch 2 at q = (0, 1/9, 1/3), ×6, 41 cm⁻¹, 4.3 km/s, 3.1 ps, 3.2%; branch 3 at q = (0, 0, 1/3), ×2, 30 cm⁻¹, 4.6 km/s, 6.7 ps, 2.6%; branch 2 at q = (1/9, 0, 0), ×6, 38 cm⁻¹, 4.4 km/s, 1.9 ps, 2.5%; branch 3 at q = (0, 1/9, 1/3), ×6, 65 cm⁻¹, 6.5 km/s, 0.80 ps, 1.8%; branch 2 at q = (1/9, 1/9, 1/3), ×12, 67 cm⁻¹, 4.1 km/s, 1.2 ps, 1.8%; branch 3 at q = (1/9, 0, 2/3), ×6, 75 cm⁻¹, 5.5 km/s, 1.4 ps, 1.8%. The modes nearest Γ also stand for the longer waves that the mesh misses, so their shares, and those of the lowest frequencies, depend on the mesh. The four-phonon rates are sampled at random, so the lifetime and share of a mode that is scattered mostly that way can be far off.", "It would be 105% higher without four-phonon scattering, the same with one isotope of each element, and the same by relaxation times, which treat every collision as resisting the flow. Tunnelling between modes gives 43% of it, or 0.56 W/(m K), which is left out of the shares of the heat above. Our own correction for the longest sound waves, which phono3py's mesh samples poorly, gives 6% of the conductivity. In grains of 100 nm, whose walls scatter every phonon, it is 1.26 W/(m K), or 97% as much. That includes 0.56 W/(m K) of tunnelling, which was calculated again with the walls' scattering added to the modes' widths. Of the heat in those grains, tunnelling aside, half is carried below 90 cm⁻¹ and nine tenths below 323, and the lowest three branches carry 58%. With tunnelling, the conductivity within such a grain is 1.55 W/(m K) along a, 1.55 along b and 0.68 along c. Tunnelling isn't calculated again for the mean values without four-phonon scattering and with one isotope of each element, but is held at 0.56 W/(m K).", "By the fitted force constants, the lowest optical mode at Γ is 80 cm⁻¹, with 70% of its kinetic energy on O and 21% on K; and the lowest mode of the waves that double the cell, at q = (0, 0, 3/2), is 56 cm⁻¹, moving the atoms mostly perpendicular to c, with 52% of its kinetic energy on O and 39% on K. A mode can be low because its atoms are heavy, so these shares needn't show which atom is held most loosely.", "At 600 K its phonons are strongly damped. Heat then also shifts their frequencies, which is left out, and can change the value by a third or more. The widths and the four-phonon share may be too high, and the conductivity too low, since the crystal has stiff bonds, with phonons up to 1565 cm⁻¹, and where such bonds swing, as in a molecular ion, this method can overstate four-phonon scattering.", "A separate calculation of its harmonic spectrum, by frozen waves, found no imaginary mode at its own wavevectors."]}, "run_times": {"this_property": ["Drawing of randomly displaced supercells: 1 s on 4 vCPUs (Intel Xeon).", "r²SCAN single point, 10 runs (55 atoms): from 8 s (2×2×2 k-mesh) to 12 s (12 k-points) on 16 vCPUs (AMD EPYC), summing to 93 s.", "r²SCAN single point, 86 runs: from 8 s (33 atoms, 2×2×2 k-mesh) to 21 s (55 atoms, 6 k-points) on 4 vCPUs (AMD EPYC), summing to 21 min.", "r²SCAN DFPT permittivity and Born charges with their ground state (11 atoms, 108 k-points, further k-points of its own for the field's response): 9 s on 16 vCPUs (AMD EPYC).", "phono3py and FourPhonon, phonon Boltzmann transport with three-phonon scattering and randomly sampled four-phonon processes, after a fit of force constants to given forces (11 atoms, 729 three-phonon q-points): 3.3 min on 16 vCPUs (Intel Xeon).", "Together these used 2.7 vCPU-hours."]}}